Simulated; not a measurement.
{"material": "amorphous Ta₀.₉Y₀.₁O₂.₄ on monolayer WS₂", "family": "amorphous insulators on monolayer channels", "design": {"channel": "WS2", "host": "Ta", "guest": "Y", "share": 0.1, "nitrogen": 0}, "what": "one periodic stack of amorphous Ta₀.₉Y₀.₁O₂.₄ and monolayer WS₂, with two interfaces", "formula": "Ta29W12Y3H8O81S24", "method": "A stack is periodic, with one perfect trigonal prismatic sheet of 12 formula units between the two faces of a film of the insulator. The film was melted and quenched alone by the learned potential PET-MAD, with every mass set to 25 u, and four hydrogens on each face, which extra anions balance (two H₂O in an oxide). Restraints kept it within 21 Å, the anions apart, and each hydrogen on an anion near its face. That potential, with D3's dispersion, laid the sheet on the film and set the stack's height. Then r²SCAN+rVV10 relaxed its atoms for up to about eight steps at Γ, and r²SCAN at one other k-point lined up the sheet and the film's middle by the potentials at their atoms. The insulator's edges are medians over 6 cells of the glass alone, which PET-MAD quenched and r²SCAN relaxed. They are from PBE0 with 1/ε∞ of exact exchange, in one snapshot of PET-MAD's zero-point and 300 K vibrations. The sheet is cut from the 2H crystal, as r²SCAN+rVV10 relaxes that. Its edges are the free sheet's in HSE06, each moved as spin–orbit coupling moves r²SCAN's. The code is our DFT code, but for the crystal, the spin–orbit shifts and the glass's ε∞, which are VASP's.", "check_against_measurements": {"summary": "This method failed its check, against 20 barriers for holes by photoemission on MoS₂ and WS₂ of one or more layers. A change of insulator was 1.31 eV off (root mean square), where 0.5 was allowed and predicting no change gives 1.28. The values were 1.0 eV off, and the worst, one each of TiO₂ and ZnO, 2.5 eV. Three changes of channel on silica were 0.95 eV off, against 0.57. Six conduction edges by internal photoemission were from 0.4 eV too low to 1.4 eV too high. These figures are from before hydrogen was tethered to the anions in the melt. The channel's gap, which the barrier for electrons subtracts, is unchecked, as are the density, the permittivity and the bonds.", "properties": {}}, "caveats": ["The barriers rest on the dipoles of the film's faces, which the potential and the assumed amount of hydrogen set, and the standard errors leave that out. The potential feels no long-range field, and nothing keeps a film unpolarised. So a stack's barriers are for the film's middle, between faces whose own can differ by 2 eV. An insulator that is grown on a sheet may meet it quite differently, and its screening of the sheet's gap isn't included.", "A stack has a gap if r²SCAN gives it over 0.3 eV at its one k-point. The others are averaged in, and the mean is unsound if they are the majority.", "By our own rule, a cell is partly crystallised if its cations' strongest Bragg peak is over half a perfect crystal's. Glassy ones have 0.15 to 0.4 of it, and some lie between.", "The hybrid's gaps of these glasses can miss those of real films by about 2 eV either way. Silica's is 9.9 eV against a measured 8.9 (Afanas'ev and Stesmans, 2000).", "The quick quench leaves defects in some films, such as molecules of water, or silicon with under four anions."], "this_stack": {"electron_barrier_ev": 1.053, "hole_barrier_ev": 2.425, "r2scan_gap_at_one_k_point_ev": 2.438}, "mean_of_all_stacks": {"electron_barrier_ev": 0.688, "hole_barrier_ev": 2.789, "percent_with_a_gap": 100.0}, "partly_crystallised": false, "strongest_bragg_peak_of_the_cations": 0.231, "closest_pair_across_without_hydrogen": {"atoms": "S–O", "angstrom": 2.78}, "hydrogens_on_no_anion": 0, "oxygens_with_two_or_more_hydrogens": 2, "quench_ps": 13.8, "structure_from_learned_potential": {"lattice_angstrom": [[10.97, 0.0, 0.0], [-5.485, 9.5, 0.0], [0.0, 0.0, 25.884]], "sites_fractional": [["W", 0.1593, 0.6544, 0.0629], ["S", 0.8269, 0.3227, 0.0025], ["S", 0.8255, 0.3219, 0.1233], ["W", 0.3254, 0.9871, 0.0628], ["S", 0.9923, 0.6559, 0.0035], ["S", 0.9922, 0.6546, 0.1234], ["W", 0.1589, 0.1539, 0.0627], ["S", 0.8263, 0.8215, 0.0023], ["S", 0.8231, 0.8205, 0.1226], ["W", 0.3259, 0.4877, 0.0631], ["S", 0.9926, 0.1555, 0.0026], ["S", 0.9926, 0.1548, 0.1231], ["W", 0.4925, 0.8218, 0.0624], ["S", 0.16, 0.4877, 0.0032], ["S", 0.1594, 0.4883, 0.1233], ["W", 0.4913, 0.3201, 0.0625], ["S", 0.1581, 0.9869, 0.0027], ["S", 0.1594, 0.9887, 0.1234], ["W", 0.6579, 0.6549, 0.0622], ["S", 0.3251, 0.3211, 0.0023], ["S", 0.3256, 0.3197, 0.1224], ["W", 0.8249, 0.988, 0.0626], ["S", 0.4911, 0.6539, 0.002], ["S", 0.4925, 0.6553, 0.1228], ["W", 0.6593, 0.1549, 0.0626], ["S", 0.3243, 0.8201, 0.0022], ["S", 0.3261, 0.821, 0.1231], ["W", 0.8255, 0.4879, 0.0628], ["S", 0.4919, 0.1539, 0.0025], ["S", 0.4924, 0.1549, 0.123], ["W", 0.9918, 0.8217, 0.0634], ["S", 0.6587, 0.4874, 0.0025], ["S", 0.6572, 0.4882, 0.1223], ["W", 0.9926, 0.3222, 0.063], ["S", 0.6595, 0.9887, 0.002], ["S", 0.6587, 0.9884, 0.1228], ["O", 0.2845, 0.5034, 0.4807], ["O", 0.0472, 0.5405, 0.9135], ["Ta", 0.4424, 0.7193, 0.4951], ["O", 0.6362, 0.8148, 0.3373], ["O", 0.926, 0.8983, 0.2349], ["Ta", 0.1188, 0.5315, 0.5093], ["O", 0.5937, 0.6253, 0.2527], ["Ta", 0.1891, 0.2719, 0.6287], ["O", 0.7048, 0.9338, 0.2452], ["O", 0.5563, 0.5719, 0.5833], ["Ta", 0.8509, 0.2329, 0.6664], ["O", 0.9141, 0.6852, 0.7896], ["Ta", 0.0672, 0.2176, 0.3398], ["O", 0.4363, 0.0569, 0.5291], ["O", 0.4166, 0.36, 0.658], ["O", 0.2397, 0.4576, 0.6349], ["O", 0.4594, 0.2466, 0.7327], ["O", 0.3246, 0.4624, 0.2082], ["Ta", 0.7241, 0.791, 0.2798], ["O", 0.2486, 0.2757, 0.5591], ["O", 0.2183, 0.6745, 0.3513], ["O", 0.9571, 0.9791, 0.5261], ["O", 0.0213, 0.498, 0.4464], ["O", 0.5978, 0.1556, 0.7958], ["O", 0.0564, 0.9423, 0.7423], ["Ta", 0.3957, 0.4478, 0.2667], ["O", 0.8965, 0.3991, 0.6266], ["O", 0.9761, 0.7298, 0.6331], ["Ta", 0.5598, 0.3038, 0.6692], ["Y", 0.8783, 0.136, 0.5369], ["O", 0.1904, 0.7467, 0.7618], ["O", 0.501, 0.1656, 0.6202], ["Ta", 0.0383, 0.0092, 0.4535], ["O", 0.4691, 0.7073, 0.6663], ["O", 0.7189, 0.1075, 0.6033], ["Ta", 0.6144, 0.1364, 0.4302], ["O", 0.5467, 0.542, 0.7361], ["O", 0.3046, 0.6357, 0.5579], ["Y", 0.6321, 0.6531, 0.6592], ["Ta", 0.1355, 0.8655, 0.7893], ["Ta", 0.4186, 0.7423, 0.3508], ["O", 0.6998, 0.1166, 0.3696], ["O", 0.1837, 0.2403, 0.7045], ["Ta", 0.5192, 0.0162, 0.5836], ["Ta", 0.2766, 0.3128, 0.4846], ["O", 0.675, 0.7022, 0.838], ["O", 0.8427, 0.7012, 0.5512], ["O", 0.021, 0.3574, 0.5349], ["O", 0.8934, 0.4435, 0.3275], ["O", 0.0797, 0.0282, 0.6366], ["O", 0.0747, 0.2047, 0.4696], ["Ta", 0.9824, 0.596, 0.8628], ["O", 0.6473, 0.3062, 0.459], ["Ta", 0.8767, 0.5469, 0.5995], ["O", 0.0837, 0.3771, 0.3704], ["O", 0.7161, 0.5711, 0.4503], ["Ta", 0.2734, 0.935, 0.4855], ["O", 0.794, 0.5265, 0.234], ["O", 0.4204, 0.0017, 0.4325], ["O", 0.1012, 0.7966, 0.8598], ["O", 0.718, 0.4384, 0.5569], ["O", 0.2625, 0.7568, 0.485], ["Ta", 0.6499, 0.5589, 0.528], ["Ta", 0.3537, 0.3751, 0.7372], ["O", 0.1587, 0.9046, 0.5508], ["O", 0.4893, 0.3474, 0.2595], ["O", 0.4855, 0.3942, 0.4962], ["O", 0.7218, 0.1058, 0.478], ["Ta", 0.7195, 0.6188, 0.7834], ["O", 0.2479, 0.1183, 0.4751], ["O", 0.547, 0.2504, 0.3723], ["O", 0.9945, 0.2116, 0.6193], ["Ta", 0.4758, 0.2237, 0.8117], ["O", 0.3014, 0.0355, 0.8049], ["O", 0.1011, 0.8758, 0.4489], ["O", 0.7148, 0.4905, 0.658], ["Ta", 0.6802, 0.0445, 0.2998], ["O", 0.3904, 0.5771, 0.321], ["O", 0.9854, 0.3639, 0.716], ["Ta", 0.8216, 0.6928, 0.391], ["Ta", 0.0373, 0.5302, 0.3733], ["O", 0.8597, 0.8591, 0.4266], ["O", 0.8568, 0.7707, 0.3219], ["O", 0.3507, 0.3121, 0.8032], ["O", 0.1608, 0.6262, 0.6769], ["O", 0.4786, 0.9083, 0.3115], ["O", 0.7818, 0.7755, 0.727], ["O", 0.537, 0.8811, 0.5371], ["Ta", 0.1246, 0.5365, 0.7441], ["O", 0.0206, 0.5049, 0.8066], ["Y", 0.6657, 0.3592, 0.3004], ["O", 0.0741, 0.0843, 0.3827], ["Ta", 0.5544, 0.389, 0.4182], ["Ta", 0.9971, 0.8755, 0.5842], ["O", 0.7989, 0.552, 0.887], ["O", 0.8216, 0.8579, 0.6313], ["O", 0.0323, 0.6025, 0.5538], ["Ta", 0.924, 0.9481, 0.6934], ["O", 0.5882, 0.6861, 0.4935], ["O", 0.6909, 0.2315, 0.6943], ["O", 0.4956, 0.238, 0.8837], ["O", 0.8602, 0.0743, 0.7039], ["O", 0.6535, 0.5214, 0.36], ["O", 0.6421, 0.4294, 0.8015], ["O", 0.3641, 0.3494, 0.4137], ["O", 0.895, 0.1216, 0.3068], ["O", 0.2152, 0.2835, 0.2944], ["O", 0.269, 0.4966, 0.753], ["O", 0.9683, 0.6612, 0.3895], ["O", 0.4583, 0.7642, 0.4219], ["O", 0.3789, 0.8686, 0.6208], ["Ta", 0.3104, 0.6649, 0.632], ["O", 0.6707, 0.1794, 0.2644], ["H", 0.8827, 0.5447, 0.2197], ["H", 0.0085, 0.9181, 0.2546], ["H", 0.7358, 0.522, 0.2048], ["H", 0.9454, 0.9795, 0.2141], ["H", 0.6846, 0.6781, 0.873], ["H", 0.719, 0.4597, 0.8931], ["H", 0.6417, 0.1659, 0.7623], ["H", 0.4797, 0.2031, 0.9187]]}, "structure_after_r2scan": {"lattice_angstrom": [[10.97, 0.0, 0.0], [-5.485, 9.5, 0.0], [0.0, 0.0, 25.884]], "sites_fractional": [["W", 0.1345, 0.6173, 0.062], ["S", 0.8014, 0.2857, 0.0013], ["S", 0.8003, 0.2844, 0.123], ["W", 0.2997, 0.9501, 0.0618], ["S", 0.9676, 0.6182, 0.0026], ["S", 0.9681, 0.6183, 0.1227], ["W", 0.1341, 0.1177, 0.0616], ["S", 0.8014, 0.7855, 0.0006], ["S", 0.7977, 0.7831, 0.1217], ["W", 0.3005, 0.4509, 0.0616], ["S", 0.9674, 0.1187, 0.0013], ["S", 0.9669, 0.117, 0.1225], ["W", 0.4674, 0.7852, 0.0609], ["S", 0.1336, 0.4508, 0.0013], ["S", 0.1349, 0.451, 0.1226], ["W", 0.4662, 0.284, 0.0615], ["S", 0.1332, 0.9503, 0.0011], ["S", 0.1341, 0.9515, 0.1226], ["W", 0.6333, 0.6182, 0.0606], ["S", 0.2999, 0.2841, 0.0007], ["S", 0.3003, 0.2841, 0.122], ["W", 0.7997, 0.9512, 0.0614], ["S", 0.4661, 0.6176, 0.0002], ["S", 0.4682, 0.6194, 0.1212], ["W", 0.6345, 0.1183, 0.0618], ["S", 0.2992, 0.7837, 0.0009], ["S", 0.3017, 0.7844, 0.1223], ["W", 0.8004, 0.451, 0.0623], ["S", 0.4667, 0.1168, 0.0016], ["S", 0.4669, 0.1177, 0.1222], ["W", 0.9668, 0.7849, 0.0621], ["S", 0.6346, 0.4506, 0.0008], ["S", 0.6319, 0.4518, 0.1218], ["W", 0.9676, 0.2852, 0.0621], ["S", 0.6343, 0.9524, 0.0006], ["S", 0.6331, 0.951, 0.122], ["O", 0.2899, 0.512, 0.4817], ["O", 0.1095, 0.6018, 0.9092], ["Ta", 0.4494, 0.7297, 0.4959], ["O", 0.6401, 0.8195, 0.3375], ["O", 0.922, 0.9053, 0.2317], ["Ta", 0.1263, 0.5413, 0.5097], ["O", 0.5951, 0.6309, 0.2533], ["Ta", 0.1932, 0.2833, 0.6287], ["O", 0.7027, 0.9399, 0.245], ["O", 0.5691, 0.5849, 0.5831], ["Ta", 0.8588, 0.2444, 0.6667], ["O", 0.9206, 0.6863, 0.7883], ["Ta", 0.0668, 0.226, 0.3399], ["O", 0.4452, 0.0718, 0.5289], ["O", 0.4357, 0.387, 0.6595], ["O", 0.2412, 0.4676, 0.6338], ["O", 0.4726, 0.2632, 0.7328], ["O", 0.3251, 0.4649, 0.2081], ["Ta", 0.7266, 0.7982, 0.2786], ["O", 0.2601, 0.2882, 0.56], ["O", 0.2219, 0.6824, 0.3512], ["O", 0.9638, 0.9886, 0.5262], ["O", 0.0286, 0.5142, 0.4472], ["O", 0.6173, 0.1785, 0.798], ["O", 0.0628, 0.9526, 0.7401], ["Ta", 0.3957, 0.4527, 0.2667], ["O", 0.9065, 0.4112, 0.627], ["O", 0.9859, 0.743, 0.6335], ["Ta", 0.5698, 0.3171, 0.6694], ["Y", 0.8836, 0.1447, 0.5371], ["O", 0.1994, 0.7537, 0.764], ["O", 0.5043, 0.1748, 0.6216], ["Ta", 0.0452, 0.0201, 0.4538], ["O", 0.4716, 0.7142, 0.6665], ["O", 0.7246, 0.1208, 0.6036], ["Ta", 0.6215, 0.1481, 0.4301], ["O", 0.5556, 0.5553, 0.7389], ["O", 0.3127, 0.6464, 0.558], ["Y", 0.6345, 0.658, 0.6606], ["Ta", 0.1517, 0.884, 0.7863], ["Ta", 0.4227, 0.7488, 0.3509], ["O", 0.7048, 0.1235, 0.3699], ["O", 0.1976, 0.2519, 0.7028], ["Ta", 0.5249, 0.0288, 0.5836], ["Ta", 0.2844, 0.3223, 0.4853], ["O", 0.6957, 0.713, 0.8423], ["O", 0.8534, 0.711, 0.5506], ["O", 0.0228, 0.3664, 0.5341], ["O", 0.8954, 0.4558, 0.3285], ["O", 0.0834, 0.0381, 0.6361], ["O", 0.082, 0.2154, 0.4713], ["Ta", 0.0116, 0.6233, 0.8612], ["O", 0.6562, 0.3192, 0.459], ["Ta", 0.8866, 0.5592, 0.6002], ["O", 0.0795, 0.3828, 0.3714], ["O", 0.7218, 0.5833, 0.4499], ["Ta", 0.2803, 0.9448, 0.4856], ["O", 0.7932, 0.5357, 0.2334], ["O", 0.4284, 0.0112, 0.4329], ["O", 0.1081, 0.8273, 0.8562], ["O", 0.7272, 0.4483, 0.5576], ["O", 0.2683, 0.7672, 0.4855], ["Ta", 0.66, 0.5686, 0.5278], ["Ta", 0.3651, 0.388, 0.738], ["O", 0.1665, 0.9155, 0.5504], ["O", 0.489, 0.3518, 0.2609], ["O", 0.4942, 0.4042, 0.4968], ["O", 0.7281, 0.1175, 0.4782], ["Ta", 0.7299, 0.6304, 0.7852], ["O", 0.255, 0.1299, 0.4758], ["O", 0.5542, 0.2607, 0.3727], ["O", 0.9993, 0.2204, 0.6183], ["Ta", 0.488, 0.2386, 0.8131], ["O", 0.3195, 0.0497, 0.7983], ["O", 0.1129, 0.8904, 0.4469], ["O", 0.7277, 0.504, 0.6588], ["Ta", 0.6825, 0.0519, 0.2996], ["O", 0.3917, 0.5827, 0.3211], ["O", 0.994, 0.3732, 0.7158], ["Ta", 0.8257, 0.7049, 0.3896], ["Ta", 0.0411, 0.5416, 0.3738], ["O", 0.8673, 0.8701, 0.4269], ["O", 0.8617, 0.7808, 0.3206], ["O", 0.3575, 0.3203, 0.8034], ["O", 0.1667, 0.6373, 0.6779], ["O", 0.4815, 0.9155, 0.3123], ["O", 0.7871, 0.7858, 0.728], ["O", 0.5433, 0.8928, 0.5373], ["Ta", 0.1327, 0.5452, 0.7454], ["O", 0.0315, 0.5092, 0.8081], ["Y", 0.6696, 0.3689, 0.2998], ["O", 0.0785, 0.0978, 0.384], ["Ta", 0.5618, 0.4005, 0.4183], ["Ta", 0.0048, 0.8863, 0.5843], ["O", 0.833, 0.5663, 0.892], ["O", 0.8258, 0.8639, 0.6309], ["O", 0.0457, 0.6147, 0.5561], ["Ta", 0.9263, 0.9551, 0.6931], ["O", 0.5947, 0.6963, 0.4946], ["O", 0.7017, 0.2473, 0.6947], ["O", 0.4767, 0.2221, 0.8844], ["O", 0.8639, 0.0833, 0.7032], ["O", 0.6575, 0.5313, 0.3598], ["O", 0.6462, 0.4413, 0.8053], ["O", 0.3715, 0.3615, 0.4146], ["O", 0.8954, 0.1258, 0.3064], ["O", 0.2141, 0.2915, 0.2947], ["O", 0.2776, 0.5054, 0.7528], ["O", 0.9728, 0.6744, 0.3901], ["O", 0.4607, 0.768, 0.4221], ["O", 0.3844, 0.8797, 0.6203], ["Ta", 0.3146, 0.6766, 0.6323], ["O", 0.6738, 0.1882, 0.2651], ["H", 0.8791, 0.5525, 0.2167], ["H", 0.0089, 0.9244, 0.248], ["H", 0.7305, 0.5295, 0.2057], ["H", 0.9378, 0.9852, 0.2105], ["H", 0.7166, 0.696, 0.8769], ["H", 0.778, 0.4997, 0.9185], ["H", 0.6635, 0.1919, 0.7648], ["H", 0.4691, 0.1866, 0.9191]]}, "definitions": "The barrier for holes is the channel's valence edge less the insulator's, and that for electrons is the insulator's conduction edge less the channel's. By our own rule, the glass's valence edge passes over one filled level for every 20 anions, which in oxides usually puts it 0.2 to 0.7 eV under the highest, and with nitrogen can put it further. Its conduction edge passes over up to as many empty levels that are spread over fewer than ten atoms.", "run_times": ["r²SCAN and HSE06 on the channel in our DFT code, 2 runs (3 to 12 atoms): 22 to 28 s each on 16 vCPUs (AMD EPYC, Intel Xeon).", "melt, quench and vibrations of the glass with PET-MAD, 6 runs (102 atoms): 2,096 to 2,597 s each on 4 vCPUs (AMD EPYC).", "r²SCAN relaxation of the glass in our DFT code, 6 runs (102 atoms): 348 to 755 s each on 16 vCPUs (AMD EPYC).", "levels of the glass in our DFT code, once with HSE06 and twice with dielectric-dependent PBE0, 6 runs (102 atoms): 241 to 563 s each on 16 vCPUs (AMD EPYC).", "melt and quench of the film with PET-MAD, 16 runs (121 atoms): 1,140 to 2,093 s each on 4 vCPUs (AMD EPYC, Intel Xeon).", "relaxation of the sheet on the film with PET-MAD and D3, 16 runs (157 atoms): 261 to 845 s each on 4 vCPUs (AMD EPYC, Intel Xeon).", "r²SCAN+rVV10 relaxation of the stack in our DFT code, 16 runs (157 atoms): 61 to 223 s each on 16 vCPUs (AMD EPYC, Intel Xeon)."]}